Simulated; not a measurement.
{"formula": "MgCuAl", "space_group": "Cmcm", "property": "plasma frequency and Fermi velocity", "method": {"name": "r²SCAN", "program": "The DFT code and BoltzTraP2 26.3.1", "known_error": "In our tests on 28 metals, its plasma frequencies missed the measured ones by 13% in the median and were mostly too high, most of all in the magnets Fe and FeSn, at 1.7 and 2.6 times the measured."}, "notes": ["BoltzTraP2 interpolated the bands from 914 irreducible k-points. The sums over the Fermi surface are at 300 K, without spin–orbit coupling. The plasma frequency is Drude's, unscreened. All electrons are taken to have one mean free path λ, which isn't calculated. Correlations that make electrons heavier are left out."], "values": {"plasma_frequency_eV": 6.27, "rms_fermi_velocity_1e5_m_per_s": 9.62, "resistivity_times_mean_free_path_1e-16_ohm_m2": 12.7, "lowest_plasma_frequency_eV": 5.5, "highest_plasma_frequency_eV": 6.82, "resistivity_times_mean_free_path_along_best_axis_1e-16_ohm_m2": 11.0, "resistivity_times_mean_free_path_along_worst_axis_1e-16_ohm_m2": 16.2}, "structure": {"cell": {"a": 4.056, "b": 9.408, "c": 5.104}, "sites": [["Mg", "4c", 0, 0.288, 0.25], ["Cu", "4c", 0, 0.5737, 0.25], ["Al", "4a", 0, 0, 0]], "relaxed_in": "r²SCAN", "starting_structure": "a calculated one from the Alexandria database"}, "ground_state": {"method": "r²SCAN", "program": "dft", "energy_above_hull_meV_per_atom": 58, "magnetic_order": "none"}, "notes_on_the_results": {"notes": ["The plasma frequency is 6.82 eV along a, 6.42 along c and 5.50 along b, with a root mean square of 6.27. On their own k-mesh, these sums have 0.26 states per eV and atom at the Fermi level.", "The resistivity times λ is 11.0 × 10⁻¹⁶ Ω m² along a, 12.1 along c and 16.2 along b, with a harmonic mean of 12.7.", "The remaining notes are on the crystal's structure and ground state.", "The crystal lies 58 meV per atom above another structure of this formula, one from our own calculations in space group Cmcm too but with its atoms arranged differently."]}, "run_times": {"this_property": ["r²SCAN single point with band energies (6 atoms, 480 k-points, bands at 136 k-points): 12 s on 4 vCPUs (Intel Xeon).", "r²SCAN single point with band energies, 4 runs (6 atoms, 480 k-points): from 5 s (bands at 352 k-points) to 8 s (bands at 320 k-points) on 16 vCPUs, summing to 25 s.", "BoltzTraP2, band interpolation and Boltzmann transport, 3 runs (6 atoms, 4 bands): from 8 s (136 irreducible k-points) to 9 s (914 irreducible k-points) on 4 vCPUs (AMD EPYC), summing to 26 s.", "Together these used 9.2 vCPU-minutes."]}}